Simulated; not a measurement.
{"formula": "Mg5In4Sn2", "space_group": "Pbam", "property": "plasma frequency and Fermi velocity", "method": {"name": "r²SCAN", "program": "The DFT code and BoltzTraP2 26.3.1", "known_error": "In our tests on 28 metals, its plasma frequencies missed the measured ones by 13% in the median and were mostly too high, most of all in the magnets Fe and FeSn, at 1.7 and 2.6 times the measured."}, "notes": ["BoltzTraP2 interpolated the bands from 9272 irreducible k-points. The sums over the Fermi surface are at 300 K, without spin–orbit coupling. The plasma frequency is Drude's, unscreened. All electrons are taken to have one mean free path λ, which isn't calculated. Correlations that make electrons heavier are left out."], "structure": {"cell": {"a": 7.077, "b": 17.01, "c": 4.378}, "sites": [["Mg", "2a", 0, 0, 0], ["Mg", "4g", 0.0996, 0.4133, 0], ["Mg", "4g", 0.1974, 0.1855, 0], ["In", "4h", 0.0984, 0.8776, 0.5], ["In", "4h", 0.1967, 0.5454, 0.5], ["Sn", "4h", 0.0191, 0.2938, 0.5]], "relaxed_in": "r²SCAN", "starting_structure": "a calculated one from the Alexandria database"}, "values": {"plasma_frequency_eV": 6.14, "rms_fermi_velocity_1e5_m_per_s": 9.83, "resistivity_times_mean_free_path_1e-16_ohm_m2": 13.7, "lowest_plasma_frequency_eV": 5.29, "highest_plasma_frequency_eV": 6.94, "resistivity_times_mean_free_path_along_best_axis_1e-16_ohm_m2": 11.1, "resistivity_times_mean_free_path_along_worst_axis_1e-16_ohm_m2": 16.9}, "ground_state": {"method": "r²SCAN", "program": "dft", "energy_above_hull_meV_per_atom": 87, "magnetic_order": "none"}, "notes_on_the_results": {"notes": ["The plasma frequency is 6.94 eV along c, 6.08 along b and 5.29 along a, with a root mean square of 6.14. On their own k-mesh, these sums have 0.36 states per eV and atom at the Fermi level.", "The resistivity times λ is 11.1 × 10⁻¹⁶ Ω m² along c, 14.1 along b and 16.9 along a, with a harmonic mean of 13.7."]}, "run_times": {"this_property": ["r²SCAN single point with band energies, 22 runs (22 atoms, 100 k-points): from 22 s (bands at 36 k-points) to 4.4 min (bands at 1,134 k-points) on 16 vCPUs, summing to 47 min.", "BoltzTraP2, band interpolation and Boltzmann transport, 5 runs (22 atoms): from 8 s (14 bands, 36 irreducible k-points) to 24 s (15 bands, 1,296 irreducible k-points) on 4 vCPUs (AMD EPYC), summing to 71 s.", "BoltzTraP2, band interpolation and Boltzmann transport, 2 runs (22 atoms, 15 bands): 46 s (3,402 irreducible k-points) and 4.7 min (9,272 irreducible k-points) on 32 vCPUs.", "Together these used 15 vCPU-hours."]}}